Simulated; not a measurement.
{"formula": "CaPt2GaGe", "space_group": "P4/nmm", "property": "optical response and colour of a metal", "method": {"name": "r²SCAN", "program": "dft", "known_error": "In our tests on 21 metals, its reflectance near 633 nm missed the measured one by 4 percentage points in the median, but by 19 to 28 in copper, TiN and AuAl₂, and in an earlier test by 38 in VN."}, "notes": ["The spectrum is that of independent particles, without local fields or spin–orbit coupling. The free electrons' damping isn't calculated, but taken as 0.1 eV. The transitions between bands are smeared by 0.1 eV, and their lifetimes, which would smooth peaks and dips, are left out.", "A reflectance is a flat surface's at normal incidence, and the colour is that of its mirror reflection in daylight. They and ε are means over polarisations. The film is free-standing and has that mean ε, and the sunlight is AM1.5G. The sphere is far smaller than the wavelength, and a value for a range is a mean over photon energy.", "The lowest plasmon is taken as the first energy at which ε₁ rises through zero with an ε₂ under 2, or under 5 if that zero is sharp. The strongest peak of energy loss can lie far higher. Over 8 eV ε₁ often grazes zero, so the plasmon can be many eV wide, and another zero could have counted. Its energy hasn't been tested against measurement."], "structure": {"origin_choice": 2, "cell": {"a": 4.22, "c": 10.488}, "sites": [["Ca", "2c", 0.25, 0.25, 0.254], ["Pt", "2a", 0.75, 0.25, 0], ["Pt", "2c", 0.25, 0.25, 0.6289], ["Ga", "2c", 0.25, 0.25, 0.8658], ["Ge", "2b", 0.75, 0.25, 0.5]], "relaxed_in": "r²SCAN", "starting_structure": "a calculated one from the Open Quantum Materials Database"}, "values": {"unscreened_plasma_energy_of_free_electrons_eV": 4.17, "least_unscreened_plasma_energy_over_polarisations_eV": 2.93, "polarisation_of_plasmon_and_onset": "across c", "lowest_plasmon_eV": 13.74, "interband_onset_eV": null, "reflectance_percent": {"450 nm": 54, "550 nm": 67, "633 nm": 71, "650 nm": 71}, "permittivity_at_633_nm": {"ε1": -15, "ε2": 17}, "interband_ε2": {"0.5 eV": 51, "0.75 eV": 56, "1 eV": 54, "1.25 eV": 35, "1.5 eV": 36, "2 eV": 16, "3 eV": 6.5, "5 eV": 6.4}, "plasmonic_quality_−ε1/ε2_at_633_nm": 0.84, "colour_CIELAB": {"L*": 86, "a*": -1, "b*": 12, "C*": 12}, "sunlight_absorbed_by_an_opaque_piece_percent": 33, "daylight_through_a_10_nm_film_percent": 31, "width_of_hyperbolic_range_eV": 0.0, "absorption_of_a_small_sphere_in_water_um2_per_um3": {"400 to 700 nm": 27, "700 to 1350 nm": 3.5}, "mean_interband_ε2_from_800_to_2500_nm": 47}, "ground_state": {"method": "r²SCAN", "program": "dft", "energy_above_hull_meV_per_atom": 32, "magnetic_order": "none"}, "notes_on_the_results": {"notes": ["The free electrons' plasma energy is 4.17 eV (4.7 across c and 2.9 along c). The plasmon is given for light polarised across c, where the crystal conducts best. That polarisation's ε₁ first rises through zero at 4.26 eV, but with an ε₂ of 5.4 that is too damped to count as a plasmon. The lowest zero that is sharp, or has little loss, is the plasmon at 13.74 eV.", "Up to 8 eV, the mean ε₂ of the transitions between bands has local peaks of 62 at 0.8 eV and 6.8 at 5.2 eV. For light polarised across c, the ε₂ of the transitions between bands is already over 1 at 0.3 eV, the lowest energy that is looked at, so no onset is given. A clear window, in which it stays under 1 just above the plasmon, is looked for only where the plasmon lies under 5 eV.", "At 633 nm, depending on the polarisation, it reflects 70% across c and 73% along c, a contrast of 3 points.", "The absorption of a small sphere of it in water has no strong, clear peak between 0.5 and 5 eV. The sphere's plasmon needs ε₁ near −3.5 and a small ε₂.", "From 5.57 eV to 6.88 eV, ε₁ is negative for one polarisation and positive for another, and that is the widest of several such stretches. But to count as hyperbolic it has to be larger in size than ε₂ in both, and no such range is 0.05 eV wide. Within that stretch it comes nearest at 6.00 eV, where ε is 1.2 + 6.3i across c and −1.5 + 7.6i along c.", "The remaining notes are on the crystal's structure and ground state.", "The crystal lies 32 meV per atom above another structure of this formula, one from OQMD in space group P4/nmm too but with its atoms arranged differently."]}, "run_times": {"this_property": ["r²SCAN single point with independent-particle optics (10 atoms, 300 k-points, 75-point k-mesh for the optics, 161 bands, k·p interpolation between the k-points): 98 s on 4 vCPUs (Intel Xeon)."]}}